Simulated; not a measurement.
{"formula": "Cu2ZnSnS4", "space_group": "Pmn2_1", "property": "point defect", "of": {"defect": "F on S's site", "site": ["S", "2a", 0, 0.3177, 0.867]}, "method": {"name": "r²SCAN supercell at one k-point, searched from several starting structures in PBEsol, corrected for its size, and set against HSE06's band edges", "program": "VASP 6.6.1, with our DFT code for the band edges and the permittivity, and pydefect 0.10.1 for the correction", "known_error": "Twenty donors' levels were 0.15 eV from measured ones on average, but the seven deeper than 0.1 eV were 0.4 off and the worst 1.4; formation energies were 0.5 eV off for Schottky and Frenkel pairs, nearly all in halides, and a like calculation of neutral oxygen vacancies was 0.8 eV off."}, "notes": ["F₂ is taken as no richer than at 1000 K and 1 bar, and all else is at 0 K.", "Only the nearest neighbours are listed, so longer bonds may be left out.", "The remaining notes are on the crystal's structure and ground state.", "A real form can lie above another if it is made at high pressure or temperature. DFT can also misrank two forms, as r²SCAN puts rutile above anatase, and hcp Co above bcc.", "r²SCAN puts Cu's and Ag's filled d levels too high, so such a compound's gap is typically 0.6 to 1.1 eV too narrow, and can close."], "caution": "Some of these results are doubtful; see the notes after them.", "structure": {"cell": {"a": 7.607, "b": 6.615, "c": 6.304}, "sites": [["Cu", "4b", 0.2508, 0.1683, 0], ["Zn", "2a", 0, 0.3341, 0.4953], ["Sn", "2a", 0, 0.664, 0.9957], ["S", "2a", 0, 0.3177, 0.867], ["S", "2a", 0, 0.671, 0.383], ["S", "4b", 0.2432, 0.1554, 0.3628]], "relaxed_in": "r²SCAN", "starting_structure": "a calculated one from the Materials Project"}, "values": {"host_band_gap_eV": 1.22, "stable_charges": [1, -1], "further_charges_may_be_stable": true, "transition_levels": [{"charges": "+1/-1", "above_valence_band_eV": 0.76, "below_conduction_band_eV": 0.46}], "formation_energy_with_fermi_level_at_valence_band_top_eV": {"+1": 0.62, "-1": 2.14}, "formation_energy_with_fermi_level_in_mid_gap_eV": 1.23, "growth_for_these_energies": {"favours_the_defect": "most", "chemical_potentials_from_elements_at_0_K_eV": {"F": -3.53, "S": -0.84}, "in_equilibrium_with": ["the phases into which the crystal would decompose, in its place", "elemental Cu", "solid ZnS from the Materials Project", "solid Cu₃SnS₄ from Alexandria", "solid SnF₂ from the Materials Project"]}}, "ground_state": {"method": "r²SCAN", "program": "our DFT code", "energy_above_hull_meV_per_atom": 10, "magnetic_order": "none"}, "notes_on_the_results": {"notes": ["Charges from +1 to −1 were calculated, in a supercell of 64 atoms whose images lie 11.9 Å apart. There, at one mean-value k-point, away from Γ, VASP relaxed eleven defect structures with PBEsol, and then, with r²SCAN, the best at each charge that the defect held. A relaxation stops, often at its first step in the second functional, once it is predicted to gain under 4 meV more in the first or 8 meV in the second, and that gain is counted. One that runs out of steps may have up to 50 meV left. The size correction (after Kumagai and Oba) uses a static permittivity of 9.9 to 11.2 by axis, from our DFT code's perturbation theory with r²SCAN. That functional gives this crystal a direct gap of only 0.39 eV, so the permittivity is a rough one, from a coarse k-mesh that avoids the points of high symmetry. Of three sites it is on the one that is lowest at a charge of +1, by 0.17 and 0.25 eV in PBEsol. Its other charges were started only there, and on another site its levels may differ.", "Aligned by the mean electrostatic potential, HSE06's valence-band top lies 0.68 eV below r²SCAN's, and its conduction-band bottom 0.13 eV above r²SCAN's, whose gap is 0.41 eV with the supercell's settings. These values leave out spin–orbit coupling, which hardly changes the ground state's gap. Unless it is said below, a deep level stays put while those edges move, so its depth changes by that edge's shift.", "The level (+1/−1) is where those two charges cross, but the charge 0 may be stable between them, since not every starting structure settled in the search for a distortion that traps its electron. The charge of −1 may not be stable at all, since the state at a charge of 0 may lie lower.", "At a charge of +1, it has 1 Sn at 2.08 Å and 1 Zn at 2.10 Å, where S had 2 Cu at 2.31 Å, 1 Zn at 2.35 Å and 1 Sn at 2.43 Å (of which 2 Cu are now 3.29 to 3.33 Å away), and lies 0.7 Å off the site. At a charge of −1, it has 1 Zn at 1.93 Å and 1 Cu at 2.30 Å, where S had 2 Cu at 2.31 Å, 1 Zn at 2.35 Å and 1 Sn at 2.43 Å (of which 1 Cu is now 3.07 Å away and 1 Sn is now 2.69 Å away), and lies 0.8 Å off the site.", "These energies put the crystal 10 meV per atom above its competing phases of other formulas, which is within the functional's error, so it is taken as level with them, which narrows the chemical potentials' range or fixes them.", "Not every starting structure settled in the search for a distortion that traps an electron at a charge of +1, so a lower state at a charge of 0 may have been missed.", "These further numbers aren't settled. By r²SCAN's own states, at +1, 0 and −1, (+1/0) lies 0.18 eV inside the conduction band. A carrier in a wide orbital is counted from its band edge there, and moves with it from r²SCAN to HSE06. The energy of so spread a hole depends on the cell. At its one k-point, the perfect crystal's highest filled level lies 0.14 eV below the valence-band top. At a charge of 0 the search for a trapped electron found one that is bound by 0.53 eV, but its level reached the gap's other edge, where this method can't follow it. The distortion that traps the electron costs 0.21 eV, so that its light would peak at 0.48 eV.", "The remaining notes are on the crystal's structure and ground state.", "Another structure of this formula, a measured one (COD 4328658) in space group I-4, lies 8 meV per atom below the crystal."]}, "run_times": {"this_property": ["Our DFT code, r²SCAN single point (16 atoms, 36 k-points): 27 s on 4 vCPUs (Intel Xeon).", "Our DFT code, HSE06 single point (16 atoms, 54 k-points): 2.9 min on 16 vCPUs (AMD EPYC).", "Our DFT code, r²SCAN single point with band energies (16 atoms, 64 k-points, bands at 4 k-points): 48 s on 4 vCPUs (Intel Xeon).", "Our DFT code, r²SCAN DFPT permittivity and Born charges with their ground state (16 atoms, 36 k-points): 5.3 min on 16 vCPUs (AMD EPYC).", "Our DFT code, r²SCAN DFPT Γ-point phonons with their ground state (16 atoms, 36 k-points): 75 min on 16 vCPUs (AMD EPYC).", "pydefect, finite-size charge corrections, 16 runs: 2 to 4 s each on 4 vCPUs, summing to 39 s.", "Its runs, timed or not, include those on the perfect crystal, and any on an element, but not those behind its hull of competing phases."]}}